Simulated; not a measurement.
{"title": "Ligand's substitution by a radical, on α-cristobalite SiO₂(101) with 4.9 single silanols per nm²: first SiMe₂(NMe₂)₂ binds at O–H and loses NMe₂ as HNMe₂; and in this step the radical OH replaces the grafted group's NMe₂, which leaves as a radical", "sort": "ligand's substitution by a radical", "process": "Steps of this sort occur in a plasma's half-cycle of atomic layer deposition. These molecules and this surface are one of many combinations that were calculated for comparison, and need not be a working process.", "equation": "O–SiMe₂(NMe₂)* + OH → O–SiMe₂(OH)* + NMe₂", "notation": "A star marks what is bound to the surface. The atoms before a grafted atom count the surface's hydrogens that its ligands have taken, and it may be bonded to more. Me is methyl and NMe₂ is dimethylamido.", "surface": "α-cristobalite SiO₂(101) with 4.9 single silanols per nm², carrying the product of O–H* + SiMe₂(NMe₂)₂ → O–SiMe₂(NMe₂)* + HNMe₂. Its Si atom is bonded to one O of the face's own", "molecules": ["SiMe₂(NMe₂)₂, bis(dimethylamino)dimethylsilane", "OH, hydroxyl radical"], "series": [{"series": "on α-cristobalite SiO₂(101) with 4.9 single silanols per nm²: first a precursor of Si binds at O–H and loses NMe₂ as HNMe₂; and in this step the radical OH replaces the grafted group's NMe₂, which leaves as a radical", "what_changes": "the rest of the precursor", "here": "SiMe₂(NMe₂)₂"}, {"series": "on α-cristobalite SiO₂(101) with 4.9 single silanols per nm²: first SiMe₂(NMe₂)₂ binds at O–H and loses NMe₂ as HNMe₂; and in this step the radical OH replaces the grafted group's L, which leaves as a radical", "what_changes": "which ligand L reacts", "here": "NMe₂"}, {"series": "on α-cristobalite SiO₂(101) with 4.9 single silanols per nm²: first SiMe₂(NMe₂)₂ binds at O–H and loses NMe₂ as HNMe₂; and in this step the radical R replaces the grafted group's NMe₂, which leaves as a radical", "what_changes": "the radical R", "here": "OH"}], "method": {"slab": "The slab was cut from the bulk crystal, with two sheets of tetrahedra. Its lowest layers are held at the bulk's places, and their cut bonds are capped with H. Its top was annealed with the learned potential PET-MAD-S 1.6, and r²SCAN+rVV10 then chose among several forms. The cell has r²SCAN+rVV10's own lattice constants. For this record DFT relaxed all but the 40 held atoms of the slab's 129 (Si₃₃C₄H₂₇NO₆₄), in a periodic cell of 12.86 by 12.86 Å at 99° (1.63 nm²) that is 25 Å high.", "dft": "Plane-wave PAW DFT in our DFT code, with a cutoff of 540 eV (around which the plane waves fade out), the Γ point alone, Gaussian smearing of 0.01 eV and a dipole correction. Each gas is one molecule in a box, at the same cutoff. Structures were converged on r²SCAN+rVV10's own forces, to 0.03 eV/Å unless a doubt says otherwise, by our optimiser, in which a learned potential only chooses the next point. Each energy is then a single point with a search for lower electronic states, magnetic ones included. The values in HSE06-D3(BJ), rev-vdW-DF2, RPBE and ωB97M-V are such single points on r²SCAN+rVV10's structures, and not those methods' own minima or saddles. RPBE has no dispersion term, so can put a state that dispersion binds, as it does a large adsorbed molecule, far too high.", "search": "Paths were searched with the potential PET-MAD (PET-MAD-S 1.6, learned from r²SCAN without spin), with D3(BJ) added. From 1 choice of reacting atoms it relaxed 160 poses with the bonds half made, tried to climb from 0 of them to saddles, and drove the bonds from 52 other starts, and found 0 paths. A path, or another reaction altogether, may exist.", "warnings": "The optimiser's points go through the program's interface for dynamics, which can warn of a trajectory's energy whenever the search jumps to an unrelated structure. A real change of electronic state at a given structure shows against its single point, and is then listed as a doubt."}, "known_errors": ["This sort of step hasn't been checked against measurements. Where 17 of our saddles' energies from the gas were set against experiments, mostly for small molecules on silicon and metals, r²SCAN+rVV10 was off by 0.38 eV on average (70% of their mean size), and too low in 16. On the same structures the error was 0.30 eV (55%) in rev-vdW-DF2, 0.28 eV (51%) in RPBE.", "In 97 random steps of this kind, searched with one potential, a second search with twice the tries found a path more than 0.1 eV lower, or one with no barrier, in 16, where barriers averaged 0.9 eV. Three slower ones hadn't ended, and neither search can find a mechanism that wasn't among its routes.", "On our structures, mostly of non-metals, VASP's single points repeated 133 of r²SCAN+rVV10's barriers to 0.008 eV on average (1% of their mean size), and 159 reaction energies to 0.012 eV (1%). A finer k-mesh moved such values by under 0.01 eV on average (under 1%), and by 0.17 eV at most.", "Energies are electronic ones, extrapolated to no smearing, with no zero-point, thermal or entropy terms and no spin–orbit coupling. They hold for this slab and coverage, and the slab's size wasn't varied for this case."], "reacting_bonds": {"where_the_product's_search_began": "at the grafted Si", "bonds_to_form": ["Si112–O130"], "bonds_to_break": ["Si112–N122"]}, "outcome": "No path for this step was found, so the barrier is unknown. One search ended thus: “The search with the potential found no path.” The product is the lowest that a separate search with the potential found, relaxed by DFT.", "values": [{"quantity": "barrier", "definition": "No path was found.", "eV": null}, {"quantity": "reaction energy", "definition": "The energy of the products apart less that of the reactants apart. It's negative where the step releases energy.", "eV": {"r²SCAN+rVV10": -1.61, "HSE06-D3(BJ)": -1.5, "rev-vdW-DF2": -1.58, "RPBE": -1.91, "ωB97M-V": -1.5}, "agreement": "The slab's 4 methods with dispersion agree on the sign, and span 0.11 eV, or 7% of r²SCAN+rVV10's value. RPBE, without dispersion, has the same sign as r²SCAN+rVV10."}], "states": {"about": "All of these are r²SCAN+rVV10's, unless a key names another method. An atom's number is its place in the cell, and a bonded neighbour is any atom within about 1.3 times the sum of the covalent radii, which at a saddle can be a mere contact. Stiff vibrations are the harmonic ones above 1300 cm⁻¹, of the atoms around the reacting bonds alone. Atoms' moments are Hirshfeld's. A slab's gap and edges are those of the whole thin slab at its k-points, surface states and underside included, so they aren't the material's own. Where a molecule has no bound empty level, its LUMO is a state of its box. The dipole is the whole cell's, and is positive where its positive end is on top.", "in_order": [{"state": "the surface before the step", "is": "a minimum", "lengths_Å": {"Si112–N122": 1.76}, "bonded_neighbours_Å": {"Si112": "O105 1.64, N122 1.76, C113 1.85, C117 1.85", "N122": "C121 1.47, C123 1.47, Si112 1.76"}, "bader_charges_e": {"Si112": 3.11, "N122": -1.48}, "gap_eV": {"r²SCAN+rVV10": 5.12, "HSE06-D3(BJ)": 5.95}, "band_edges_from_the_vacuum_eV": {"r²SCAN+rVV10": {"highest_filled": -6.12, "lowest_empty": -1.0}, "HSE06-D3(BJ)": {"highest_filled": -6.81, "lowest_empty": -0.86}}, "dipole_e_Å": 0.48}, {"state": "the arriving gas", "is": "a molecule of HO", "stiff_vibrations_per_cm": [3717], "bonded_neighbours_Å": {"O130": "H131 0.97"}, "bader_charges_e": {"O130": -0.56}, "moments_muB": {"molecule": 1.0, "O130": 0.96}, "homo_lumo_gap_eV": {"r²SCAN+rVV10": 2.34, "HSE06-D3(BJ)": 4.1}}, {"state": "the surface after the step", "is": "a minimum", "lengths_Å": {"Si112–O130": 1.66}, "stiff_vibrations_per_cm": [3655], "bonded_neighbours_Å": {"Si112": "O105 1.63, O130 1.66, C113 1.85, C117 1.85", "O130": "H131 0.97, Si112 1.66"}, "bader_charges_e": {"Si112": 3.16, "O130": -1.46}, "gap_eV": {"r²SCAN+rVV10": 6.15, "HSE06-D3(BJ)": 7.03}, "band_edges_from_the_vacuum_eV": {"r²SCAN+rVV10": {"highest_filled": -7.48, "lowest_empty": -1.33}, "HSE06-D3(BJ)": {"highest_filled": -8.18, "lowest_empty": -1.15}}, "dipole_e_Å": 0.14}, {"state": "the leaving gas", "is": "a molecule of C₂H₆N", "bonded_neighbours_Å": {"N122": "C123 1.43, C121 1.43"}, "bader_charges_e": {"N122": -0.78}, "moments_muB": {"molecule": 1.0, "N122": 0.74}, "homo_lumo_gap_eV": {"r²SCAN+rVV10": 3.27, "HSE06-D3(BJ)": 4.39}}]}, "structures": {"about": "Positions in Å of the reacting groups and the atoms that hold them, with the vacuum along +z. The slab is periodic in its plane, so two bonded atoms may be printed a cell apart. The minima and saddles are r²SCAN+rVV10's.", "the surface before the step": "O105 4.87 11.58 14.19; Si112 4.33 11.88 15.71; C113 4.10 13.70 15.97; C117 5.55 11.12 16.88; C121 1.83 11.55 16.85; N122 2.76 11.07 15.82; C123 2.82 9.60 15.81; H124 1.74 12.63 16.81; H125 2.14 11.26 17.86; H126 0.84 11.12 16.67; H127 3.54 9.26 15.06; H128 1.83 9.20 15.55; H129 3.11 9.19 16.78", "the surface after the step": "O105 5.00 11.68 14.26; Si112 4.42 11.08 15.66; C113 3.50 12.40 16.58; C117 5.84 10.37 16.59; O130 3.28 9.93 15.29; H131 3.65 9.16 14.82"}, "run_times": ["search for the lowest product with the learned potential PET-MAD and D3(BJ), 2 runs (131 to 139 atoms): 679 to 748 s each on 16 vCPUs (AMD EPYC, Intel Xeon).", "first guesses at the step's saddles with the learned potential PET-MAD and D3(BJ) (139 atoms): 473 s on 16 vCPUs (AMD EPYC).", "relaxations with a learned potential, and not DFT (129 atoms): 60 s on one shared H100.", "checks of the proposed structures with the learned potential PET-MAD and D3(BJ) (139 atoms): 62 s on 8 vCPUs (AMD EPYC).", "r²SCAN+rVV10 relaxation in our DFT code, with the learned potential PET-MAD choosing the steps, 9 runs (112 to 129 atoms): 32 to 148 s each on 16 vCPUs (AMD EPYC, Intel Xeon).", "r²SCAN+rVV10 single point in our DFT code, with a search for lower electronic states, 9 runs (112 to 129 atoms): 43 to 145 s each on 16 vCPUs (AMD EPYC, Intel Xeon).", "r²SCAN+rVV10 relaxation of a molecule in our DFT code, with the learned potential PET-MAD choosing the steps, 3 runs (2 to 27 atoms): 30 to 96 s each on 8 vCPUs (AMD EPYC).", "r²SCAN+rVV10 single point of a molecule in our DFT code, with a search for lower electronic states, 3 runs (2 to 27 atoms): 20 to 40 s each on 8 vCPUs (AMD EPYC).", "search for the step's paths with the learned potential PET-MAD and D3(BJ) (131 atoms): 12,046 s on 16 vCPUs (AMD EPYC).", "rev-vdW-DF2 single point of a molecule in our DFT code, with a search for lower electronic states, 2 runs (2 to 9 atoms): 20 to 35 s each on 8 vCPUs (AMD EPYC, AMD EPYC 9755).", "RPBE single point of a molecule in our DFT code, with a search for lower electronic states, 2 runs (2 to 9 atoms): 9 to 18 s each on 8 vCPUs (AMD EPYC, AMD EPYC 9755).", "HSE06-D3(BJ) single point of a molecule in our DFT code, with a search for lower electronic states, 2 runs (2 to 9 atoms): 11 to 27 s each on 8 vCPUs (AMD EPYC, AMD EPYC 9755).", "ωB97M-V single point of a molecule in our DFT code, with a search for lower electronic states, 2 runs (2 to 9 atoms): 33 to 96 s each on 8 vCPUs (AMD EPYC, AMD EPYC 9755).", "rev-vdW-DF2 single point in our DFT code, with a search for lower electronic states, 2 runs (122 to 129 atoms): 44 to 67 s each on 16 vCPUs (AMD EPYC, Intel Xeon).", "RPBE single point in our DFT code, with a search for lower electronic states, 2 runs (122 to 129 atoms): 42 to 43 s each on 16 vCPUs (AMD EPYC, Intel Xeon Platinum 8488C).", "HSE06-D3(BJ) single point in our DFT code, with a search for lower electronic states (129 atoms): 18 s on one H200.", "ωB97M-V single point in our DFT code, with a search for lower electronic states (129 atoms): 28 s on one H200.", "HSE06-D3(BJ) single point in our DFT code, with a search for lower electronic states (122 atoms): 241 s on 16 vCPUs (Intel Xeon).", "ωB97M-V single point in our DFT code, with a search for lower electronic states (122 atoms): 814 s on 16 vCPUs (Intel Xeon).", "r²SCAN+rVV10 force constants by finite differences in our DFT code, 2 runs (122 to 129 atoms): 528 to 625 s each on 16 vCPUs (Intel Xeon).", "r²SCAN+rVV10 force constants by finite differences in our DFT code, 2 runs (2 to 9 atoms): 64 to 236 s each on 8 vCPUs (AMD EPYC, AMD EPYC 9755).", "r²SCAN+rVV10 search for saddles and their ends in our DFT code, with the learned potential PET-MAD choosing the steps (131 atoms): 9,454 s on 16 vCPUs (Intel Xeon)."]}